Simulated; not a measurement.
{"formula": "Ba2In2O5", "space_group": "Pmm2", "property": "relaxed structure and formation energy", "method": {"name": "r²SCAN", "program": "dft", "known_error": "On oxides and halides in our tests, it missed measured formation enthalpies by 0.07 eV per atom and volumes by 1% on average. Its competing phases and elements may have used one too. Put on one zero, their energies agreed within 0.13 meV per atom in nine of ten, but about one magnetic run in fifty ended in another state."}, "notes": ["A learned potential took the relaxation's first steps, and DFT finished it. No distortion of lower symmetry was looked for, except any that an order of spins or orbitals brings, so the crystal may be unstable against one.", "The hull is built from a list of measured and predicted phases of these elements, in the same method. Most of those were relaxed by a learned potential and then loosely by DFT, which in a few left the potential's cell as it was.", "A label such as In1 counts that element's sites, in the structure's order.", "The formation energy is relative to bcc Ba, tetragonal In and O₂ molecules.", "The relaxed crystal is itself among the listed phases, one from the Materials Project.", "The gap of an oxide of Zn, Cd, In or tetravalent Sn in r²SCAN is often half the real one."], "structure": {"cell": {"a": 4.12, "b": 8.627, "c": 4.253}, "sites": [["Ba", "2g", 0, 0.2176, 0], ["In", "1c", 0.5, 0, 0.4905], ["In", "1d", 0.5, 0.5, 0.5727], ["O", "1a", 0, 0, 0.5058], ["O", "1b", 0, 0.5, 0.7631], ["O", "1c", 0.5, 0, 0.9905], ["O", "2h", 0.5, 0.2723, 0.4477]], "relaxed_in": "r²SCAN", "before_relaxation": {"source": "a calculated one from the Alexandria database", "space_group": "Pmm2", "cell": {"a": 4.17, "b": 8.734, "c": 4.321}, "sites": [["Ba", "2g", 0, 0.2181, 0], ["In", "1c", 0.5, 0, 0.4894], ["In", "1d", 0.5, 0.5, 0.5693], ["O", "1a", 0, 0, 0.5072], ["O", "1b", 0, 0.5, 0.764], ["O", "1c", 0.5, 0, 0.9894], ["O", "2h", 0.5, 0.2732, 0.4375]]}}, "values": {"formation_energy_eV_per_atom": -2.259, "energy_above_hull_meV_per_atom": 60, "cohesive_energy_eV_per_atom": 4.82, "band_gap_eV": 0.91, "gap_is_direct": false, "least_direct_gap_eV": 1.93, "density_g_per_cm3": 6.42, "volume_Å3_per_atom": 16.79, "magnetic_order": "none", "dimensions_of_bonding": 3, "is_polar": true, "nearest_neighbours_Å": {"In–O": 2.03, "Ba–O": 2.64}, "neighbours": {"Ba": "9 O at 2.64 to 3.16 Å", "In1": "6 O (2 at 2.06, 2 at 2.13 and 2 at 2.36 Å)", "In2": "4 O (2 at 2.03 and 2 at 2.21 Å) [InO₄, with angles of 95, 137 and 150°]", "O1 and O3": "2 In at 2.06 to 2.13 Å (176 to 180° apart) and 4 Ba at 2.79 to 2.85 Å", "O2": "2 In at 2.21 Å (137° apart) and 2 Ba at 2.64 Å", "O4": "2 In at 2.03 and 2.36 Å (160° apart) and 4 Ba (2 at 2.84 and 2 at 3.16 Å)"}, "shortest_distances_of_other_pairs_Å": {"Ba–In": 3.48, "Ba–Ba": 3.75}, "lowest_mixture_of_other_formulas": [{"formula": "Ba3In2O6", "space_group": "I4/mmm", "share_of_atoms": 0.611, "formation_energy_eV_per_atom": -2.413, "structure_is_from": "the Materials Project"}, {"formula": "BaIn2O4", "space_group": "P2_1/m", "share_of_atoms": 0.389, "formation_energy_eV_per_atom": -2.17, "structure_is_from": "OQMD"}], "energy_above_that_mixture_meV_per_atom": 60}, "measured": ["Measured on Ba2In2O5 (Ima2): optical gap 2.94 eV (at an unstated temperature, by diffuse reflectance spectroscopy, on a polycrystal).", "Measured on Ba2In2O5 (Ima2): volume 16.97 Å³/atom (diffraction)."], "notes_on_the_results": {"notes": ["Through its 9 O, Ba shares faces with 5 Ba and 4 In, edges with 2 In, and corners with 9 Ba and 2 In. Through its 6 O, In1 shares faces with 8 Ba, and corners with 6 In (In–O–In 160 to 180°). Through its 4 O, In2 shares edges with 4 Ba, and corners with 4 Ba and 4 In (In–O–In 137 to 160°).", "Another structure of this formula, one from the Materials Project in space group Ima2, lies 59 meV per atom below the crystal. That structure has a formation energy of −2.317 eV per atom and 17.0 Å³ per atom, and is listed with 18 atoms in its primitive cell. On its own mesh of k-points, that structure's gap is 1.4 eV in r²SCAN. The Materials Project or the COD lists a sample in that space group.", "No moments survive from a start with parallel spins.", "The band gap is indirect, from the zone-boundary point k = (0.5, 0.5, 0.5) to Γ. The least direct gap lies at Γ. Here k is in the reciprocal axes of the conventional cell."]}, "run_times": {"relaxation_and_ground_state": ["The learned potential PET-MAD, first guess at the structure, which DFT may not use (9 atoms): 11 s on 4 vCPUs (AMD EPYC).", "r²SCAN single point, 2 runs (9 atoms): 15 s (252 k-points) and 19 s (64 k-points, spin-polarised) on 4 vCPUs (AMD EPYC).", "r²SCAN relaxation (9 atoms, 144 k-points, 5 steps): 22 s on 4 vCPUs (AMD EPYC).", "r²SCAN single point with band energies, 2 runs (9 atoms, 64 k-points): 14 s (bands at 16 k-points) and 24 s (bands at 100 k-points) on 4 vCPUs (AMD EPYC).", "Together these used 7.0 vCPU-minutes."]}}